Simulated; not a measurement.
{"material": "amorphous SiO₂/largely crystalline HfO₂ with an oxide layer of 75% Ti and 25% Tb", "family": "dipole layers between amorphous silica and largely crystalline hafnia", "design": {"dopant": "Tb", "codopant": "Ti", "share": 75}, "added_cations_1e14_per_cm2": {"Tb": 1.81, "Ti": 5.44}, "method": "Learned potentials made this structure. NEP89 quenched the two films, and PET-MAD relaxed them, and then, with every mass set to 25 u, melted the middle of the stack at 5000 K, held it at 3200 K for 4.5 ps, cooled it to 1400 K in 9 ps and then to 100 K, and relaxed it. r²SCAN in our DFT code at 500 eV (PAW, Γ point, dipole correction) then relaxed it for up to 12 steps, towards 0.12 eV/Å. Atoms tagged 0 stayed where the potentials put them, and those tagged 2 moved as one body. The undoped stacks' and crystalline oxides' values were calculated beforehand in our DFT code, with the same PAW files. A threshold shift is the vacuum step of a blank, which is the same stack with a layer of HfO₂, less this stack's. The learned potential is poor for open 4f shells, so it melted Y in place of Tb, and only the DFT relaxation tells the two apart. There Tb is trivalent, with its 4f electrons held in the core, so their levels are left out of the gap.", "check_against_measurements": "This method missed its check: for six elements, differences between mean shifts were 0.32 V off, where 0.25 was allowed and predicting no change gives 0.44. That supports a large change's direction, and not its size. The other quantities are unchecked. No measured shift was compared for Tb. Measured with Ti alone, in other stacks: about +0.25 V for 1 nm of its oxide (Maeng et al., Applied Physics Letters 96, 082905, 2010).", "limits": "There is no silicon channel, gate metal or fixed charge, and the layer was put at the interface by hand. The potentials have no explicit long-range electrostatics. PET-MAD's energies favour large dipoles more than r²SCAN's do, so it probably exaggerates differences between layers. The slab's free faces can set its gap. The melt's height is fixed by an assumed volume for each oxide, which the added thickness mostly repeats.", "note": "This is one small glass. Its step scatters from glass to glass by 0.6 to 1.2 V, depending on the layer, so only the mean of many is a prediction. A state's shares are as our DFT code divides it among the atoms, and another division would give other shares.", "caution": "Some of these results are doubtful; see the notes after them.", "zero_of_the_shifts": "The blank only adds HfO₂ to HfO₂, which should shift nothing, yet its vacuum step lies 0.26 ± 0.05 V from that of the stack with no layer, for an unknown cause. So the zero of these shifts is unsure by about that much, and those from the blank were mostly more negative than the measured ones. This layer's mean shift is negative from the blank and positive from the stack with no layer, so the calculation doesn't show which way it moves a threshold.", "threshold_shift_of_all_cells_V": {"mean": -0.127, "standard_error": 0.06, "cells": 128, "mean_from_the_stack_with_no_layer": 0.138}, "r2SCAN": {"vacuum_step_hafnia_less_silica_eV": -1.862, "slab_gap_eV": 2.975, "highest_filled_state_shares": {"Si": 0.04, "O": 0.95, "Hf": 0.0, "Ti": 0.01, "Tb": 0.01}, "lowest_empty_state_shares": {"Si": 0.0, "O": 0.19, "Hf": 0.02, "Ti": 0.79, "Tb": 0.0}, "threshold_shift_V": 0.901, "largest_force_left_eV_per_angstrom": 0.412, "dopants": {"Tb": {"effective_coordination_number": 5.36, "oxygen_bond_angstrom": 2.274, "share_of_its_oxygens_on_Si": 0.33, "share_of_its_oxygens_on_Hf": 0.58}, "Ti": {"effective_coordination_number": 4.39, "oxygen_bond_angstrom": 1.877, "share_of_its_oxygens_on_Si": 0.23, "share_of_its_oxygens_on_Hf": 0.59}}, "Si_O_Si_bridges": 44, "oxygens_on_one_Si": 8, "O_O_bonds": 0}, "structure_from_the_learned_potentials": {"cell_angstrom": [10.5, 10.5, 29.0], "elements": "Si O Si O O Si Si O Si O O O O Si O Si O O O O Si O Si O O Si Si Si O O O O Si O O Si O O O Si O O O Si O Si O O O O O O O Si Si O O O O O O O Si Si Si O Si O O Si O O Hf Hf Hf Hf Hf O O O Hf Hf O Hf Hf O O O O O O Hf O O O O O O Hf Hf O Hf O O O O O O Hf O O O Hf O Hf O Hf Hf O O O O O Hf O Hf O O O O O Hf Hf O Hf Hf O O O O O O O O O O Ti O O Ti O O O O O O Tb Ti Ti Ti O Ti O Tb O O O", "tags": "11110010100100000000010111100001010100101010001010110011000111111111001122212222211122112112121211111212111212122212112122121212122112212111212211111111111111111111111", "positions_angstrom": [[7.167, 4.77, 9.194], [5.676, 1.718, 11.57], [1.762, 0.812, 12.445], [9.626, 7.27, 14.456], [0.617, 8.298, 5.84], [5.634, 7.336, 8.521], [6.174, 3.25, 11.597], [6.863, 6.361, 8.971], [9.082, 10.104, 11.322], [8.092, 10.269, 7.917], [0.619, 5.64, 5.976], [4.854, 7.85, 9.813], [3.835, 1.949, 5.35], [0.667, 4.243, 6.806], [4.625, 6.351, 7.695], [8.202, 0.136, 6.322], [4.425, 3.103, 7.592], [7.179, 9.641, 5.51], [0.771, 4.534, 8.405], [8.822, 2.155, 8.551], [4.677, 1.736, 8.43], [6.074, 3.962, 10.12], [8.435, 2.931, 7.184], [2.357, 8.878, 9.737], [5.211, 4.148, 12.553], [2.089, 6.521, 11.935], [4.272, 1.062, 11.207], [1.352, 7.004, 6.436], [7.817, 1.752, 6.199], [5.42, 7.312, 5.349], [9.778, 3.491, 6.484], [10.118, 9.483, 10.231], [3.579, 0.453, 5.993], [7.639, 2.986, 12.241], [2.006, 3.444, 6.374], [3.688, 8.589, 10.635], [9.753, 10.49, 5.842], [1.272, 7.04, 8.07], [3.259, 7.657, 11.893], [5.799, 8.831, 5.915], [4.37, 9.959, 11.128], [2.869, 7.014, 5.888], [0.959, 1.919, 13.235], [7.788, 0.97, 8.965], [6.238, 1.427, 8.754], [0.658, 9.84, 6.338], [8.456, 4.543, 10.116], [2.009, 0.063, 5.784], [10.139, 6.343, 9.989], [0.725, 9.852, 7.947], [7.879, 0.224, 10.402], [9.358, 0.914, 12.254], [3.978, 0.544, 7.571], [3.627, 3.347, 6.196], [9.617, 7.48, 12.85], [1.453, 0.485, 10.825], [5.976, 8.555, 7.508], [4.214, 4.76, 5.597], [7.401, 4.099, 7.707], [4.856, 5.866, 14.948], [8.946, 8.898, 12.403], [3.84, 1.748, 9.804], [9.44, 5.351, 11.097], [0.982, 5.941, 9.22], [8.324, 1.793, 13.141], [2.541, 5.378, 13.047], [1.064, 9.858, 9.614], [8.68, 6.358, 12.135], [4.566, 9.791, 5.432], [4.319, 6.324, 6.092], [10.435, 4.454, 11.96], [2.092, 5.896, 10.414], [6.775, 4.573, 22.119], [9.362, 2.82, 23.218], [4.112, 9.822, 23.211], [10.377, 6.37, 19.574], [9.364, 9.819, 23.215], [8.215, 1.073, 23.643], [5.366, 6.32, 21.635], [2.644, 6.322, 21.83], [1.528, 4.573, 22.122], [2.388, 8.182, 18.322], [1.215, 4.604, 19.916], [2.4, 1.005, 18.219], [9.361, 6.318, 23.217], [5.406, 4.575, 23.594], [3.911, 8.027, 19.796], [5.01, 0.466, 15.333], [0.156, 8.074, 23.584], [3.994, 4.561, 19.264], [6.785, 8.504, 15.525], [1.528, 8.073, 22.114], [8.641, 9.964, 18.192], [8.214, 4.573, 23.646], [9.076, 6.626, 17.659], [0.155, 4.568, 23.592], [6.523, 2.932, 17.998], [8.946, 2.808, 18.034], [7.694, 8.149, 18.357], [5.179, 7.398, 16.128], [7.514, 1.075, 16.514], [6.777, 8.067, 22.116], [9.207, 4.715, 19.611], [2.641, 2.824, 21.834], [1.235, 1.115, 19.986], [3.87, 2.534, 17.453], [7.847, 4.517, 16.217], [0.117, 2.815, 21.636], [10.447, 2.9, 19.51], [7.896, 6.318, 21.824], [6.077, 9.297, 17.846], [5.362, 2.83, 21.635], [6.778, 1.072, 22.116], [2.641, 9.823, 21.823], [5.103, 2.851, 19.423], [5.404, 1.074, 23.583], [5.02, 9.783, 19.473], [10.22, 9.894, 19.595], [8.215, 8.065, 23.643], [6.464, 4.643, 19.941], [7.891, 2.824, 21.829], [2.965, 8.076, 23.641], [6.53, 1.022, 19.81], [4.112, 2.824, 23.22], [6.499, 8.021, 20.001], [1.526, 1.072, 22.116], [1.862, 9.965, 13.423], [2.965, 1.071, 23.642], [6.419, 6.41, 17.89], [0.114, 9.824, 21.63], [5.406, 8.073, 23.587], [0.019, 6.775, 16.138], [7.738, 4.629, 18.23], [2.964, 4.576, 23.651], [4.113, 6.323, 23.22], [5.041, 6.325, 19.471], [5.364, 9.818, 21.628], [1.242, 2.726, 17.962], [3.563, 9.788, 18.008], [3.812, 6.738, 17.61], [0.121, 6.318, 21.637], [0.861, 5.067, 15.792], [0.155, 1.067, 23.59], [7.888, 9.82, 21.834], [9.213, 1.188, 19.845], [2.517, 0.748, 16.001], [4.112, 4.642, 13.882], [3.87, 8.551, 15.241], [1.386, 8.307, 16.084], [7.901, 1.27, 18.462], [3.274, 1.447, 12.401], [3.086, 3.404, 14.83], [8.875, 2.69, 14.417], [5.688, 3.009, 15.174], [9.19, 8.064, 19.794], [7.33, 0.704, 13.867], [2.354, 4.58, 17.687], [4.093, 2.043, 15.691], [2.4, 9.577, 15.133], [6.672, 10.348, 15.361], [3.963, 1.156, 19.622], [7.429, 2.888, 15.714], [1.159, 6.48, 17.998], [0.674, 3.84, 13.85], [1.231, 8.078, 20.007], [0.698, 7.246, 12.4], [1.055, 9.874, 18.132]]}, "structure_after_r2SCAN": {"cell_angstrom": [10.5, 10.5, 29.0], "elements": "Si O Si O O Si Si O Si O O O O Si O Si O O O O Si O Si O O Si Si Si O O O O Si O O Si O O O Si O O O Si O Si O O O O O O O Si Si O O O O O O O Si Si Si O Si O O Si O O Hf Hf Hf Hf Hf O O O Hf Hf O Hf Hf O O O O O O Hf O O O O O O Hf Hf O Hf O O O O O O Hf O O O Hf O Hf O Hf Hf O O O O O Hf O Hf O O O O O Hf Hf O Hf Hf O O O O O O O O O O Ti O O Ti O O O O O O Tb Ti Ti Ti O Ti O Tb O O O", "tags": "11110010100100000000010111100001010100101010001010110011000111111111001122212222211122112112121211111212111212122212112122121212122112212111212211111111111111111111111", "positions_angstrom": [[7.149, 4.777, 9.162], [5.674, 1.814, 11.61], [1.697, 1.092, 12.26], [9.473, 7.5, 14.3], [0.617, 8.298, 5.84], [5.634, 7.336, 8.521], [6.089, 3.366, 11.521], [6.863, 6.361, 8.971], [9.078, 10.305, 11.324], [8.092, 10.269, 7.917], [0.619, 5.64, 5.976], [4.838, 7.879, 9.797], [3.835, 1.949, 5.35], [0.667, 4.243, 6.806], [4.625, 6.351, 7.695], [8.202, 0.136, 6.322], [4.425, 3.103, 7.592], [7.179, 9.641, 5.51], [0.771, 4.534, 8.405], [8.822, 2.155, 8.551], [4.677, 1.736, 8.43], [6.027, 3.951, 10.005], [8.435, 2.931, 7.184], [2.366, 9.026, 9.74], [5.071, 4.368, 12.302], [2.006, 6.699, 11.873], [4.301, 1.116, 11.207], [1.352, 7.004, 6.436], [7.817, 1.752, 6.199], [5.42, 7.312, 5.349], [9.778, 3.491, 6.484], [10.142, 9.667, 10.273], [3.579, 0.453, 5.993], [7.523, 3.228, 12.266], [2.006, 3.444, 6.374], [3.703, 8.684, 10.604], [9.753, 10.49, 5.842], [1.272, 7.04, 8.07], [3.21, 7.797, 11.864], [5.799, 8.831, 5.915], [4.443, 10.021, 11.112], [2.869, 7.014, 5.888], [0.967, 2.286, 12.972], [7.788, 0.97, 8.965], [6.238, 1.427, 8.754], [0.658, 9.84, 6.338], [8.411, 4.573, 10.123], [2.009, 0.063, 5.784], [10.058, 6.414, 9.862], [0.725, 9.852, 7.947], [7.836, 0.299, 10.418], [9.324, 1.165, 12.198], [3.978, 0.544, 7.571], [3.627, 3.347, 6.196], [9.53, 7.676, 12.702], [1.451, 0.742, 10.65], [5.976, 8.555, 7.508], [4.214, 4.76, 5.597], [7.401, 4.099, 7.707], [4.838, 6.277, 14.62], [8.88, 9.123, 12.389], [3.859, 1.79, 9.808], [9.349, 5.512, 11.02], [0.937, 5.956, 9.196], [8.317, 2.059, 13.107], [2.443, 5.602, 13.004], [1.071, 9.994, 9.581], [8.573, 6.594, 11.961], [4.566, 9.791, 5.432], [4.319, 6.324, 6.092], [10.357, 4.714, 11.943], [2.023, 5.991, 10.401], [6.573, 5.276, 21.83], [9.161, 3.523, 22.929], [3.91, 10.526, 22.921], [10.174, 7.036, 19.29], [9.163, 10.523, 22.926], [8.014, 1.777, 23.354], [5.164, 7.024, 21.346], [2.442, 7.025, 21.541], [1.327, 5.276, 21.833], [2.276, 8.823, 18.057], [1.03, 5.23, 19.62], [2.246, 1.632, 17.973], [9.16, 7.022, 22.928], [5.204, 5.279, 23.305], [3.758, 8.68, 19.506], [5.002, 0.988, 15.244], [-0.046, 8.778, 23.295], [3.84, 5.242, 19.057], [6.738, 8.983, 15.843], [1.327, 8.776, 21.825], [8.689, 10.604, 17.772], [8.012, 5.276, 23.357], [8.948, 7.224, 17.392], [-0.047, 5.272, 23.302], [6.286, 3.636, 17.689], [8.71, 3.432, 17.845], [7.53, 8.89, 17.965], [5.055, 7.761, 15.83], [7.452, 1.848, 16.281], [6.576, 8.771, 21.826], [9.032, 5.371, 19.346], [2.44, 3.528, 21.545], [1.047, 1.752, 19.703], [3.693, 3.141, 17.245], [7.706, 5.123, 15.914], [-0.085, 3.518, 21.347], [10.228, 3.522, 19.229], [7.694, 7.022, 21.535], [6.25, 10.621, 17.74], [5.161, 3.534, 21.345], [6.577, 1.776, 21.827], [2.44, 10.527, 21.533], [4.94, 3.52, 19.161], [5.203, 1.778, 23.294], [4.882, 10.521, 19.222], [10.11, 10.516, 19.276], [8.014, 8.769, 23.354], [6.31, 5.33, 19.67], [7.689, 3.528, 21.54], [2.763, 8.78, 23.352], [6.347, 1.826, 19.644], [3.91, 3.528, 22.931], [6.304, 8.777, 19.615], [1.324, 1.776, 21.827], [1.625, 10.242, 13.241], [2.763, 1.774, 23.352], [6.255, 7.052, 17.624], [-0.088, 10.527, 21.341], [5.204, 8.776, 23.298], [-0.051, 7.257, 15.947], [7.572, 5.25, 17.958], [2.763, 5.279, 23.362], [3.912, 7.026, 22.931], [4.896, 6.988, 19.2], [5.163, 10.522, 21.338], [1.035, 3.296, 17.683], [3.508, 10.423, 17.729], [3.691, 7.343, 17.299], [-0.081, 7.021, 21.348], [0.851, 5.584, 15.675], [-0.046, 1.771, 23.301], [7.686, 10.523, 21.544], [9.019, 1.764, 19.579], [2.448, 1.257, 15.723], [4.115, 4.9, 13.715], [3.873, 9.074, 14.978], [1.336, 8.809, 15.856], [7.688, 1.8, 18.225], [3.282, 1.501, 12.378], [2.94, 3.766, 14.641], [8.879, 3.062, 14.299], [5.485, 3.59, 14.846], [8.995, 8.732, 19.445], [7.367, 0.968, 13.887], [2.183, 5.166, 17.527], [3.957, 2.511, 15.528], [2.335, 10.036, 14.897], [6.619, 10.878, 15.469], [3.775, 1.815, 19.4], [7.277, 3.52, 15.384], [1.048, 7.123, 17.807], [0.637, 4.145, 13.822], [1.046, 8.782, 19.722], [0.612, 7.46, 12.274], [0.986, 10.498, 17.828]]}, "notes_on_the_results": {"known_limit": "Where our DFT code holds a lanthanide's 4f shell in the core, it uses pslibrary's PAW files with an added f projector. That projector was set by agreement with VASP, so a repeat in VASP isn't wholly independent. "}, "run_times": ["melt and quench of 2 cells with the learned potential PET-MAD, 64 runs (167 atoms): 2,082 to 5,155 s each on 4 vCPUs (AMD EPYC, Intel Xeon).", "r²SCAN relaxation in our DFT code, 128 runs (167 atoms): 120 to 1,335 s each on 16 vCPUs (AMD EPYC, Intel Xeon).", "HSE06 single point in our DFT code, 4 runs (167 atoms): 457 to 1,070 s each on 16 vCPUs (AMD EPYC, Intel Xeon)."]}